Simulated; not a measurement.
{"formula": "La2AgAl3Ge4", "space_group": "P-4m2", "property": "electric field gradients and quadrupole couplings", "method": {"name": "r²SCAN", "program": "dft", "known_error": "In our tests on 74 crystals, 83 quadrupole couplings of various elements lay typically 10% from the measured ones, and within 25% four times in five, though small ones can be far off."}, "notes": ["The gradients are for atoms at rest. Vzz is the tensor's principal value of largest size. A coupling is the size of eQVzz/h, for the isotope's tabulated quadrupole moment Q (Stone, IAEA, INDC(NDS)-0833, 2021). A site's number counts its element's sites in the structure's order."], "caution": "Some of these results are doubtful; see the notes after them.", "values": {"sites": {"La": {"Vzz_1e21_V_per_m2": -1.8, "asymmetry": 0.22, "isotope": "139La", "quadrupole_coupling_size_MHz": 8.99, "highest_NQR_line_MHz": 1.92}, "Ag": {"Vzz_1e21_V_per_m2": -0.17, "asymmetry": 0.0}, "Al1": {"Vzz_1e21_V_per_m2": -2.49, "asymmetry": 0.0, "Vzz_axis": "along c", "isotope": "27Al", "quadrupole_coupling_size_MHz": 8.83, "highest_NQR_line_MHz": 2.65}, "Al2": {"Vzz_1e21_V_per_m2": -1.03, "asymmetry": 0.06, "Vzz_axis": "along c (towards a neighbouring Ge)", "isotope": "27Al", "quadrupole_coupling_size_MHz": 3.64, "highest_NQR_line_MHz": 1.09}, "Ge1": {"Vzz_1e21_V_per_m2": -7.61, "asymmetry": 0.0, "isotope": "73Ge", "quadrupole_coupling_size_MHz": 36.1, "highest_NQR_line_MHz": 6.01}, "Ge2": {"Vzz_1e21_V_per_m2": -8.2, "asymmetry": 0.0, "isotope": "73Ge", "quadrupole_coupling_size_MHz": 38.9, "highest_NQR_line_MHz": 6.48}, "Ge3": {"Vzz_1e21_V_per_m2": 4.05, "asymmetry": 0.1, "isotope": "73Ge", "quadrupole_coupling_size_MHz": 19.2, "highest_NQR_line_MHz": 3.2}}}, "structure": {"cell": {"a": 4.686, "c": 9.655}, "sites": [["La", "2g", 0, 0.5, 0.2547], ["Ag", "1a", 0, 0, 0], ["Al", "1b", 0.5, 0.5, 0], ["Al", "2g", 0, 0.5, 0.6104], ["Ge", "1c", 0.5, 0.5, 0.5], ["Ge", "1d", 0, 0, 0.5], ["Ge", "2g", 0, 0.5, 0.8675]], "relaxed_in": "r²SCAN", "starting_structure": "a calculated one from the Alexandria database"}, "ground_state": {"method": "r²SCAN", "program": "dft", "energy_above_hull_meV_per_atom": 116, "magnetic_order": "none"}, "notes_on_the_results": {"notes": ["By Löwdin's projections, Al1's p orbital along the axis of Vzz holds 0.76 electrons, and the two across it 0.64 each on average; Al2's p orbital along the axis of Vzz holds 0.71 electrons, and the two across it 0.67 each on average. These counts move charge from anions to cations, so they compare only between sites with like neighbours, and to about 0.03 electron. In our tests an imbalance of under 0.2 electron followed the gradient poorly.", "At La, Ag, Ge1, Ge2 and Ge3, a coarser mesh of k-points may change the gradient by up to a quarter, or by 0.04 × 10²¹ V/m² where it is small."]}, "run_times": {"this_property": ["r²SCAN single point with electric field gradients, 2 runs (10 atoms): 16 s (968 k-points) and 23 s (1,960 k-points) on 16 vCPUs (AMD EPYC).", "r²SCAN single point (10 atoms, 432 k-points): 22 s on 4 vCPUs (AMD EPYC).", "Together these used 12 vCPU-minutes."]}}